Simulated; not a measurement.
{"formula": "CeRhIn5", "space_group": "P4/mmm", "property": "the elastic constants, and the bulk, shear and Young's moduli, in a hybrid", "method": {"name": "small strains in a hybrid, starting from the crystal as relaxed in PBE0", "program": "dft", "run_in": "PBE0", "as_run": ["There are no elastic constants in PBE0. It has moments and next to no gap there, and r²SCAN doesn't end in one state on the two k-meshes, so it can't correct for the coarse one."], "in_general": "The crystal is strained slightly along each independent direction, in the hybrid that relaxed it and its own magnetic order. Each cell's atoms are relaxed on a coarse k-mesh, and r²SCAN's change of stress on a fine one corrects for that, except in a magnetic or correlated insulator, or where a strain nearly closes r²SCAN's gap. The moduli are Hill's means at 0 K. The DFT code relaxes the crystal and each strained cell's atoms, and gives the stresses. Our own scripts combine them and fit the constants."}, "structure": {"cell": {"a": 4.675, "c": 7.574}, "sites": [["Ce", "1a", 0, 0, 0], ["Rh", "1b", 0, 0, 0.5], ["In", "1c", 0.5, 0.5, 0], ["In", "4i", 0, 0.5, 0.3052]], "relaxed_in": "PBE0", "starting_structure": "a calculated one from the Materials Project"}, "values": {"bulk_modulus_in_GPa": null, "shear_modulus_in_GPa": null, "Young's_modulus_in_GPa": null}, "notes_on_the_results": {"notes": ["There are no elastic constants in PBE0. It has moments and next to no gap there, and r²SCAN doesn't end in one state on the two k-meshes, so it can't correct for the coarse one."]}}